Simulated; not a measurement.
{"formula": "ZnTa2O6", "space_group": "Pbcn", "property": "point defect", "of": {"defect": "F on O's site", "site": ["O", "8d", 0.2187, 0.4646, 0.5719]}, "method": {"name": "HSE06 supercell at one k-point, with the atoms held where r²SCAN left them after a search in PBEsol, and corrected for its size", "program": "VASP 6.6.1, with our DFT code for the band gap and the permittivities, and pydefect 0.10.1 for the correction", "known_error": "Twenty donors' levels were 0.13 eV from measured ones on average, but the eight deeper than 0.1 eV were 0.3 off and the worst 1.2."}, "notes": ["Charges from +1 to −1 were calculated, in a supercell of 144 atoms whose images lie 10.1 Å apart. There, at one mean-value k-point, away from Γ, VASP relaxed twelve defect structures with PBEsol, and then, with r²SCAN, the best at each charge that the defect held. A relaxation stops, often at its first step in the second functional, once it is predicted to gain under 4 meV more in the first or 8 meV in the second, and that gain is counted. One that runs out of steps may have up to 50 meV left. The size correction (after Kumagai and Oba) uses a static permittivity of 27 to 52 by axis. Of three sites it is on the one that is lowest at a charge of +1, by 0.16 and 0.25 eV in PBEsol. Its other charges were started only there, and on another site its levels may differ.", "The remaining notes are on the crystal's structure and ground state.", "In a wide-gap oxide of Ti, V, Nb, Ta, Mo or W, the gap in r²SCAN is typically 0 to 15% below the measured edge of absorption, by our tests."], "caution": "Some of these results are doubtful; see the notes after them.", "structure": {"cell": {"a": 4.707, "b": 17.119, "c": 5.059}, "sites": [["Zn", "4c", 0, 0.1022, 0.25], ["Ta", "4c", 0, 0.444, 0.25], ["Ta", "4c", 0, 0.7802, 0.25], ["O", "8d", 0.2187, 0.4646, 0.5719], ["O", "8d", 0.2299, 0.1286, 0.5987], ["O", "8d", 0.239, 0.2106, 0.0738]], "relaxed_in": "r²SCAN", "starting_structure": "a measured one from the Crystallography Open Database"}, "values": {"stable_charges": null, "transition_levels": null}, "ground_state": {"method": "r²SCAN", "program": "our DFT code", "energy_above_hull_meV_per_atom": 0, "magnetic_order": "none"}, "notes_on_the_results": {"notes": ["VASP then ran HSE06 on two of the defect's structures and on the perfect cell, with the atoms held. Those are the states that were stable in r²SCAN or might become so, and the hybrid hasn't tested any other charge. The valence-band top is the perfect cell's highest level, moved by r²SCAN's step from its k-point to the true top, and the gap of 4.7 eV is HSE06's by our DFT code. These values leave out spin–orbit coupling, which narrows the ground state's gap by 0.09 eV.", "Its levels in HSE06 aren't settled, since not every run finished soundly.", "Counting from the valence-band top, the study from r²SCAN's energies, in the same gap, has (+1/0) shallow, about 0.018 eV from the conduction-band bottom by a hydrogen-like model.", "These further numbers aren't settled. HSE06 has only a state at a charge of +1, and so no level."]}, "run_times": {"this_property": ["Our DFT code, r²SCAN single point (36 atoms, 24 k-points): 17 s on 4 vCPUs (AMD EPYC).", "Our DFT code, HSE06 single point with band energies (36 atoms, 18 k-points, bands at 5 k-points): 3.6 min on 16 vCPUs (AMD EPYC).", "Our DFT code, r²SCAN single point with band energies (36 atoms, 50 k-points, bands at 4 k-points): 11 s on 16 vCPUs (AMD EPYC).", "Our DFT code, r²SCAN DFPT Γ-point phonons, permittivity and Born charges with their ground state (36 atoms, 24 k-points, further k-points of its own for the field's response): 2.3 min on 16 vCPUs (AMD EPYC).", "pydefect, finite-size charge corrections, 18 runs: 2 to 10 s each on 4 vCPUs, summing to 64 s.", "Its runs, timed or not, include those on the perfect crystal, and the semilocal search for the defect's structures."]}}